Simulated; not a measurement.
{"formula": "SnTe2", "space_group": "P6_3mc", "property": "electric field gradients and quadrupole couplings", "method": {"name": "r²SCAN+rVV10", "program": "dft", "known_error": "In our tests on 74 crystals, 83 quadrupole couplings of various elements lay typically 10% from the measured ones, and within 25% four times in five, though small ones can be far off."}, "notes": ["The gradients are for atoms at rest. Vzz is the tensor's principal value of largest size. A site's number counts its element's sites in the structure's order.", "Spin–orbit coupling is left out, which can move the gradients at and beside Sn and Te. In our tests it moved some heavy elements' by next to nothing, and Bi's in Bi₂Se₃ by over half."], "caution": "Some of these results are doubtful; see the notes after them.", "structure": {"cell": {"a": 4.155, "c": 12.711}, "sites": [["Sn", "2b", "1/3", "2/3", 0], ["Te", "2a", 0, 0, 0.1384], ["Te", "2b", "1/3", "2/3", 0.3633]], "relaxed_in": "r²SCAN+rVV10", "starting_structure": "a calculated one from the Open Quantum Materials Database"}, "values": {"sites": {"Sn": {"Vzz_1e21_V_per_m2": 0.87, "asymmetry": 0.0, "Vzz_axis": "along c"}, "Te1": {"Vzz_1e21_V_per_m2": -0.18, "asymmetry": 0.0}, "Te2": {"Vzz_1e21_V_per_m2": 0.81, "asymmetry": 0.0}}}, "ground_state": {"method": "r²SCAN+rVV10", "program": "dft", "energy_above_hull_meV_per_atom": 43, "magnetic_order": "none"}, "notes_on_the_results": {"notes": ["By Löwdin's projections, Sn's p orbital along the axis of Vzz holds 0.76 electrons, and the two across it 0.77 each on average. These counts move charge from anions to cations, so they compare only between sites with like neighbours, and to about 0.03 electron. In our tests an imbalance of under 0.2 electron followed the gradient poorly.", "At Te1 and Te2, a coarser mesh of k-points may change the gradient by up to a quarter, or by 0.04 × 10²¹ V/m² where it is small."]}, "run_times": {"this_property": ["r²SCAN+rVV10 single point with electric field gradients (6 atoms, 2,800 k-points): 15 s on 16 vCPUs (Intel Xeon).", "r²SCAN+rVV10 single point with electric field gradients (6 atoms, 1,125 k-points): 37 s on 4 vCPUs (Intel Xeon).", "r²SCAN+rVV10 single point (6 atoms, 576 k-points): 42 s on 4 vCPUs (Intel Xeon).", "Together these used 9.3 vCPU-minutes."]}}